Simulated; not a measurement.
{"material": "amorphous Al₇₃Si₂₇ oxide", "family": "silicate glasses and oxynitrides", "design": {"base": "Al", "second": "Si", "second_percent": 27, "third": null, "third_percent": 0, "fourth": null, "fourth_percent": 0, "nitrogen": 0}, "nominal_atomic_percent": {"Al": 27.7, "O": 62.05, "Si": 10.25}, "method": "One cell of this glass, which learned potentials quenched from the melt and DFT then relaxed. One cell's values scatter about the glass's. Springs kept the hot anions from pairing. So fast a quench leaves more disorder than a real glass has, and the composition may really crystallise or unmix. VASP then calculated the cells in r²SCAN+rVV10 at one k-point, without spin. A cell counts as relaxed if no force is over 0.15 eV/Å. A learned potential proposes how the ions follow a strain or a field, and directions in which it slides are pinned. That can leave one cell's modulus a fifth too high. The moduli are Voigt's averages, an upper bound. Neighbours are counted within 1.32 times the cation's usual distance to its three nearest anions, and their means are over the cations. The mean bond length averages each kind of bond's median. The formation energy is from the elements' crystals and molecules, whose runs had their own cutoff and k-meshes, with no correction. The electrons' responses are plain r²SCAN's. The spectrum is of independent electrons on a finer mesh, with the empty bands raised by HSE06's shift. Tauc's line is fitted where α is 30,000 to 200,000 per cm, and no gap is given where it ends well below the cells' lowest transitions. The index is at 633 nm, from ε∞ in a finite field, with that spectrum's dispersion.", "check_against_measurements": {"summary": "Against measurements on dense films and bulk glasses of oxides and oxynitrides, this method's mean error, and its root-mean-square error in a change, were: density 1% low and 5% (45 cases); Young's modulus 18% low and 21% (29 cases); index 1% high and 3% (34 cases); dielectric constant κ 3% low and 37% (76 cases); Tauc gap 13% low and 23% (31 cases, and 1 with no value). Over amorphous materials of all sorts, they were 1% high and 2% for 50 bond lengths, and 1% high and 13% for 53 coordination numbers. No formation energy or thermal conductivity was compared.", "properties": {"density": {"bar": "met", "least_change_taken_as_resolved": "12%"}, "Young's modulus": {"bar": "missed, with an error in a change of 21% (23% among films), against a bar of 11% and 64% for predicting no change", "least_change_taken_as_resolved": "26%"}, "refractive index": {"bar": "missed, with an error in a change of 4.1% among films, against a bar of 3.5% and 19% for predicting no change", "least_change_taken_as_resolved": "7%"}, "dielectric constant κ": {"bar": "missed, with an error in a change of 37% (45% among films), against a bar of 15% and 90% for predicting no change", "least_change_taken_as_resolved": "57%"}, "Tauc gap": {"bar": "missed, with an error in a change of 23%, against a bar of 9% and 39% for predicting no change", "least_change_taken_as_resolved": "26%"}, "mean bond length": {"bar": "missed, with an error in a change of 2.7% among films, against a bar of 2% and 22% for predicting no change", "least_change_taken_as_resolved": "4%"}, "mean coordination number": {"bar": "missed, with an error in a change of 13% (15% among films), against a bar of 10% and 69% for predicting no change", "least_change_taken_as_resolved": "17%"}}}, "atoms_in_the_cell": {"Al": 28, "O": 64, "Si": 11}, "density_g_per_cm3": 2.772, "youngs_modulus_gpa": 120.415, "mean_coordination": 4.282, "mean_bond_length_angstrom": 1.758, "formation_energy_ev_per_atom": -3.128, "bulk_modulus_gpa": 88.951, "shear_modulus_gpa": 47.245, "failures": [], "structure_from_the_learned_potential": {"cubic_cell_side_angstrom": 10.788, "positions_angstrom": {"Al": [[1.549, 6.482, 7.972], [9.223, 4.894, 1.231], [7.712, 8.625, 5.185], [1.569, 9.422, 3.373], [4.775, 1.822, 6.206], [2.04, 1.255, 7.283], [1.299, 3.051, 4.576], [10.648, 0.451, 5.823], [4.959, 9.54, 6.521], [8.248, 1.977, 1.83], [4.255, 0.125, 9.266], [4.428, 4.326, 4.485], [6.17, 4.533, 2.186], [10.283, 7.96, 1.5], [0.537, 2.593, 1.432], [8.08, 2.246, 7.224], [5.186, 3.237, 9.843], [7.047, 5.369, 10.461], [5.465, 7.824, 0.826], [1.825, 10.228, 0.733], [1.25, 5.592, 0.555], [1.528, 9.402, 8.265], [7.362, 0.42, 5.486], [0.423, 0.739, 9.759], [1.969, 3.497, 9.444], [9.838, 6.583, 9.785], [7.98, 8.43, 9.839], [2.907, 4.326, 6.713]], "O": [[6.807, 7.237, 10.519], [10.22, 5.881, 6.969], [4.17, 7.863, 10.47], [8.991, 1.04, 6.187], [3.595, 10.587, 0.16], [2.656, 7.935, 8.401], [4.683, 4.672, 6.487], [8.426, 10.072, 4.524], [6.685, 9.65, 6.19], [9.578, 0.477, 9.95], [4.221, 0.212, 6.045], [5.131, 1.577, 9.307], [10.535, 6.125, 1.437], [6.503, 0.612, 3.981], [4.31, 4.284, 2.618], [6.031, 4.091, 0.39], [0.637, 10.587, 7.25], [9.562, 3.187, 1.498], [8.739, 3.772, 6.894], [6.227, 4.617, 8.799], [6.862, 5.992, 6.494], [8.797, 7.411, 8.512], [7.438, 1.23, 0.538], [4.947, 6.718, 8.162], [9.168, 8.166, 5.967], [2.835, 10.274, 2.438], [7.013, 7.38, 4.271], [9.31, 8.794, 2.614], [4.781, 1.201, 2.133], [4.868, 2.557, 4.52], [1.015, 1.073, 0.65], [1.174, 1.65, 5.704], [7.373, 9.996, 9.619], [0.162, 10.321, 4.167], [5.181, 6.44, 1.846], [5.352, 9.331, 1.705], [2.509, 6.127, 1.569], [9.292, 0.813, 2.594], [1.206, 2.018, 8.784], [1.099, 9.856, 9.922], [4.24, 8.126, 5.834], [3.692, 6.219, 4.044], [8.849, 5.218, 10.25], [2.739, 3.97, 4.996], [1.04, 3.873, 0.198], [0.79, 6.33, 9.754], [2.819, 10.757, 8.27], [0.962, 8.929, 1.728], [1.984, 8.184, 4.457], [3.348, 2.533, 7.079], [6.551, 1.769, 6.432], [2.401, 6.27, 6.338], [9.458, 8.029, 10.757], [8.693, 5.383, 4.788], [7.653, 5.382, 1.692], [6.828, 2.819, 2.658], [0.427, 7.97, 7.709], [0.049, 4.045, 5.2], [4.892, 9.353, 8.39], [1.257, 2.709, 2.931], [7.798, 1.879, 8.843], [1.857, 4.685, 8.095], [6.143, 4.919, 4.105], [3.567, 3.766, 9.928]], "Si": [[5.708, 1.785, 3.326], [4.297, 10.526, 1.679], [9.777, 7.434, 7.178], [7.169, 5.914, 4.87], [9.621, 4.687, 5.943], [4.208, 7.932, 8.895], [7.994, 0.708, 9.914], [3.799, 5.83, 2.42], [3.06, 7.26, 5.203], [5.713, 5.471, 7.494], [9.472, 10.209, 3.324]]}}, "structure_relaxed_by_dft": {"cubic_cell_side_angstrom": 10.775, "positions_angstrom": {"Al": [[1.544, 6.471, 7.961], [9.213, 4.89, 1.226], [7.695, 8.62, 5.175], [1.568, 9.411, 3.371], [4.761, 1.821, 6.204], [2.037, 1.249, 7.274], [1.303, 3.042, 4.572], [10.632, 0.45, 5.814], [4.948, 9.53, 6.516], [8.24, 1.981, 1.834], [4.25, 0.124, 9.254], [4.424, 4.325, 4.485], [6.16, 4.527, 2.18], [10.266, 7.955, 1.494], [0.539, 2.593, 1.418], [8.065, 2.251, 7.223], [5.187, 3.238, 9.821], [7.04, 5.357, 10.454], [5.472, 7.814, 0.828], [1.824, 10.211, 0.731], [1.254, 5.592, 0.547], [1.527, 9.385, 8.253], [7.355, 0.425, 5.489], [0.42, 0.73, 9.748], [1.967, 3.488, 9.426], [9.826, 6.576, 9.77], [7.966, 8.418, 9.818], [2.9, 4.32, 6.704]], "O": [[6.801, 7.221, 10.497], [10.212, 5.872, 6.959], [4.168, 7.845, 10.467], [8.98, 1.052, 6.187], [3.592, 10.573, 0.157], [2.653, 7.92, 8.393], [4.68, 4.664, 6.472], [8.424, 10.068, 4.532], [6.675, 9.641, 6.189], [9.562, 0.461, 9.948], [4.207, 0.213, 6.028], [5.128, 1.575, 9.295], [10.521, 6.125, 1.427], [6.496, 0.61, 3.984], [4.308, 4.277, 2.616], [6.02, 4.08, 0.389], [0.629, 10.566, 7.237], [9.553, 3.182, 1.481], [8.704, 3.782, 6.88], [6.226, 4.6, 8.781], [6.86, 5.996, 6.484], [8.784, 7.406, 8.496], [7.421, 1.221, 0.553], [4.949, 6.705, 8.159], [9.149, 8.14, 5.942], [2.84, 10.249, 2.439], [6.99, 7.381, 4.257], [9.289, 8.782, 2.611], [4.765, 1.209, 2.138], [4.868, 2.558, 4.524], [1.017, 1.07, 0.648], [1.177, 1.64, 5.694], [7.348, 9.985, 9.609], [0.166, 10.308, 4.16], [5.183, 6.429, 1.843], [5.364, 9.327, 1.699], [2.503, 6.124, 1.573], [9.281, 0.823, 2.602], [1.201, 2.011, 8.774], [1.098, 9.835, 9.912], [4.243, 8.115, 5.83], [3.696, 6.21, 4.044], [8.841, 5.209, 10.235], [2.734, 3.965, 4.986], [1.046, 3.871, 0.192], [0.791, 6.328, 9.738], [2.815, 10.739, 8.258], [0.961, 8.919, 1.727], [1.979, 8.174, 4.456], [3.338, 2.531, 7.077], [6.536, 1.764, 6.44], [2.402, 6.257, 6.333], [9.44, 8.022, 10.741], [8.69, 5.384, 4.772], [7.644, 5.374, 1.686], [6.822, 2.817, 2.659], [0.429, 7.963, 7.693], [0.05, 4.022, 5.209], [4.886, 9.341, 8.381], [1.241, 2.716, 2.925], [7.795, 1.888, 8.847], [1.848, 4.676, 8.083], [6.14, 4.908, 4.103], [3.568, 3.775, 9.9]], "Si": [[5.702, 1.786, 3.328], [4.297, 10.517, 1.675], [9.765, 7.425, 7.162], [7.162, 5.913, 4.857], [9.608, 4.683, 5.935], [4.205, 7.917, 8.889], [7.977, 0.706, 9.911], [3.798, 5.823, 2.419], [3.059, 7.25, 5.201], [5.712, 5.462, 7.482], [9.458, 10.199, 3.322]]}}, "run_times": ["melt and quench on the learned potential PET-MAD-S 1.6 (with VASP's single points, to correct its pressure), 6 runs (100 to 103 atoms): 4,038 to 7,303 s each on 4 vCPUs (AMD EPYC, Intel Xeon).", "r²SCAN+rVV10 relaxation in VASP, 6 runs (100 to 103 atoms): 165 to 391 s each on 16 vCPUs (AMD EPYC, Intel Xeon).", "r²SCAN response to a field in VASP, 4 runs (100 to 103 atoms): 762 to 1,053 s each on 16 vCPUs (AMD EPYC).", "r²SCAN response to a field in VASP (again, by damped steps, as the Born charges had missed their sum rule) (100 atoms): 676 s on 16 vCPUs (Intel Xeon).", "r²SCAN+rVV10 force constants in VASP, 4 runs (100 to 103 atoms): 346 to 678 s each on 16 vCPUs (AMD EPYC, Intel Xeon).", "r²SCAN+rVV10 elastic constants in VASP, 6 runs (100 to 103 atoms): 517 to 899 s each on 16 vCPUs (AMD EPYC, Intel Xeon).", "HSE06 levels in VASP, 4 runs (100 to 103 atoms): 101 to 207 s each on 16 vCPUs (AMD EPYC, Intel Xeon).", "r²SCAN optical spectrum in VASP, 4 runs (100 to 103 atoms): 263 to 502 s each on 16 vCPUs (AMD EPYC, Intel Xeon)."]}